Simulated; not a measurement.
{"formula": "NaCa3RuO6", "space_group": "R-3c", "property": "relaxed structure and formation energy", "method": {"name": "r²SCAN", "program": "dft", "known_error": "On oxides and halides in our tests, it missed measured formation enthalpies by 0.07 eV per atom and volumes by 1% on average. Its competing phases and elements may have used any of our builds. Put on one zero, their energies agreed within 0.13 meV per atom in nine of ten, but about one magnetic run in fifty ended in another state."}, "notes": ["A learned potential took the relaxation's first steps, and DFT finished it. No distortion of lower symmetry was looked for, except any that an order of spins or orbitals brings, so the crystal may be unstable against one.", "The hull is built from a list of measured and predicted phases of these elements, in the same method. Most of those were relaxed by a learned potential and then loosely by DFT, which in a few left the potential's cell as it was.", "In our tests the cohesive energies of 22 transition metals missed by 0.4 eV per atom on average, and a compound carries its elements' errors in proportion.", "The formation energy is relative to bcc Na, fcc Ca, hcp Ru and O₂ molecules.", "Our list of phases has no other structure of this formula, so none was compared.", "The calculation leaves out spin–orbit coupling, which is strong on Ru, and can change or remove the moments, and with them the order and any gap.", "r²SCAN can choose the wrong magnetic order, or give one to a crystal that really has none."], "caution": "Some of these results are doubtful; see the notes after them.", "values": {"formation_energy_eV_per_atom": -2.463, "energy_above_hull_meV_per_atom": 0, "cohesive_energy_eV_per_atom": 5.25, "band_gap_eV": 1.52, "gap_is_direct": false, "least_direct_gap_eV": 1.53, "density_g_per_cm3": 4.15, "volume_Å3_per_atom": 12.39, "magnetic_order": "antiferromagnetic", "kind_of_order_is_decided_in_this_method": true, "net_moment_μB_per_formula_unit": 0.0, "dimensions_of_bonding": 3, "is_polar": false, "nearest_neighbours_Å": {"Ru–O": 1.96, "Na–O": 2.32, "Ca–O": 2.38}, "neighbours": {"Na": "6 O at 2.32 Å [distorted NaO₆ trigonal prism]", "Ca": "8 O at 2.38 to 2.73 Å", "Ru": "6 O at 1.96 Å [RuO₆ octahedron]", "O": "1 Ru at 1.96 Å, 1 Na at 2.32 Å and 4 Ca at 2.38 to 2.73 Å"}, "shortest_distances_of_other_pairs_Å": {"Na–Ru": 2.78, "Ca–Ru": 3.11, "Na–Ca": 3.28, "Ca–Ca": 3.5}, "lowest_mixture_of_other_formulas": [{"formula": "Ca4Ru2O9", "space_group": "P2_1/c", "share_of_atoms": 0.455, "formation_energy_eV_per_atom": -2.36, "structure_is_by_analogy": true}, {"formula": "CaO", "space_group": "Fm-3m", "share_of_atoms": 0.303, "formation_energy_eV_per_atom": -3.219, "structure_is_from": "the Materials Project"}, {"formula": "Na3RuO4", "space_group": "C2/m", "share_of_atoms": 0.242, "formation_energy_eV_per_atom": -1.598, "structure_is_from": "the Materials Project"}], "energy_above_that_mixture_meV_per_atom": -27}, "structure": {"cell": {"a": 9.209, "c": 11.133}, "sites": [["Na", "6a", 0, 0, 0.25], ["Ca", "18e", 0.3557, 0, 0.25], ["Ru", "6b", 0, 0, 0], ["O", "36f", 0.0309, 0.1886, 0.3999]], "relaxed_in": "r²SCAN", "before_relaxation": {"source": "a calculated one from the Materials Project", "space_group": "R-3c", "cell": {"a": 9.317, "c": 11.277}, "sites": [["Na", "6a", 0, 0, 0.25], ["Ca", "18e", 0.3549, 0, 0.25], ["Ru", "6b", 0, 0, 0], ["O", "36f", 0.0326, 0.1902, 0.4]]}}, "notes_on_the_results": {"notes": ["Through its 6 O, Na shares faces with 2 Ru, edges with 9 Ca, and corners with 6 Ca. Through its 8 O, Ca shares faces with 4 Ca and 2 Ru, edges with 3 Na and 4 Ca, and corners with 2 Na, 4 Ca and 2 Ru. Through its 6 O, Ru shares faces with 2 Na and 6 Ca, and corners with 6 Ca.", "The relaxed crystal is itself among the listed phases, one from the Materials Project, and the Materials Project or the COD lists a sample in its space group.", "The band gap is indirect, from the zone-boundary point k = (0.5, 0, 0.5) to the zone-boundary point k = (0, 1, 0.5). The least direct gap lies at the zone-boundary point k = (0, 1, 0.5). Here k is in the reciprocal axes of the conventional cell.", "Without a U, the gap in r²SCAN of a compound with moments on an open d shell can be several times too narrow."]}, "run_times": {"relaxation_and_ground_state": ["The learned potential PET-MAD, first guess at the structure, which DFT may not use (22 atoms): 13 s on 4 vCPUs (AMD EPYC).", "r²SCAN single point, 9 runs: from 8 s (22 atoms, 32 k-points, light settings) to 40 s (22 atoms, 32 k-points, spin-polarised) on 4 vCPUs, summing to 3.6 min.", "r²SCAN single point (22 atoms, 128 k-points, spin-polarised): 12 s on 16 vCPUs (AMD EPYC).", "r²SCAN relaxation (22 atoms, 32 k-points, spin-polarised, 5 steps): 50 s on 4 vCPUs (Intel Xeon Platinum 8259CL).", "r²SCAN single point with band energies, 2 runs (22 atoms, 128 k-points, spin-polarised): 9 s (bands at 32 k-points) and 20 s (bands at 55 k-points) on 16 vCPUs.", "Together these used 30 vCPU-minutes."]}}